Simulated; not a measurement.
{"material": "amorphous SiO₂/largely crystalline HfO₂ with an oxide layer of 75% Lu and 25% La", "family": "dipole layers between amorphous silica and largely crystalline hafnia", "design": {"dopant": "La", "codopant": "Lu", "share": 75}, "added_cations_1e14_per_cm2": {"La": 1.81, "Lu": 5.44}, "method": "Learned potentials made this structure. NEP89 quenched the two films, and PET-MAD relaxed them, and then, with every mass set to 25 u, melted the middle of the stack at 5000 K, held it at 3200 K for 4.5 ps, cooled it to 1400 K in 9 ps and then to 100 K, and relaxed it. r²SCAN at 500 eV (PAW, Γ point, dipole correction) then relaxed it for up to 12 steps, towards 0.12 eV/Å. Atoms tagged 0 stayed where the potentials put them, and those tagged 2 moved as one body. The undoped stacks' and crystalline oxides' values were calculated beforehand in the DFT code, with the same PAW files. A threshold shift is the vacuum step of a blank, which is the same stack with a layer of HfO₂, less this stack's.", "check_against_measurements": "This method missed its check: for six elements, differences between mean shifts were 0.32 V off, where 0.25 was allowed and predicting no change gives 0.44. That supports a large change's direction, and not its size. The other quantities are unchecked. No measured shift was compared for Lu.", "limits": "There is no silicon channel, gate metal or fixed charge, and the layer was put at the interface by hand. The potentials have no explicit long-range electrostatics. PET-MAD's energies favour large dipoles more than r²SCAN's do, so it probably exaggerates differences between layers. The slab's free faces can set its gap. The melt's height is fixed by an assumed volume for each oxide, which the added thickness mostly repeats.", "note": "This is one small glass. Its step scatters from glass to glass by 0.6 to 1.2 V, depending on the layer, so only the mean of many is a prediction. A state's shares are as the DFT code divides it among the atoms, and another division would give other shares.", "zero_of_the_shifts": "The blank only adds HfO₂ to HfO₂, which should shift nothing, yet its vacuum step lies 0.26 ± 0.05 V from that of the stack with no layer, for an unknown cause. So the zero of these shifts is unsure by about that much, and those from the blank were mostly more negative than the measured ones.", "threshold_shift_of_all_cells_V": {"mean": -0.294, "standard_error": 0.073, "cells": 128, "mean_from_the_stack_with_no_layer": -0.029}, "r2SCAN": {"vacuum_step_hafnia_less_silica_eV": -0.192, "slab_gap_eV": 4.376, "highest_filled_state_shares": {"O": 0.88, "Si": 0.0, "Hf": 0.01, "Lu": 0.08, "La": 0.02}, "lowest_empty_state_shares": {"O": 0.66, "Si": 0.25, "Hf": 0.03, "Lu": 0.04, "La": 0.02}, "threshold_shift_V": -1.225, "largest_force_left_eV_per_angstrom": 0.088, "dopants": {"La": {"effective_coordination_number": 5.27, "oxygen_bond_angstrom": 2.405, "share_of_its_oxygens_on_Si": 0.5, "share_of_its_oxygens_on_Hf": 0.5}, "Lu": {"effective_coordination_number": 5.65, "oxygen_bond_angstrom": 2.222, "share_of_its_oxygens_on_Si": 0.55, "share_of_its_oxygens_on_Hf": 0.66}}, "Si_O_Si_bridges": 40, "oxygens_on_one_Si": 16, "O_O_bonds": 0}, "structure_from_the_learned_potentials": {"cell_angstrom": [10.5, 10.5, 29.0], "elements": "O O O O O O Si O O O O O Si Si O O Si O O Si O O Si Si O O O Si O Si Si O O O O O Si O O O Si O O Si Si Si O Si Si Si Si Si O O Si Si O O O O O Si O O Si O O O O O O O Hf O Hf Hf O Hf Hf Hf O Hf O O O O O O O Hf Hf O Hf Hf O O O O Hf O O O Hf O O O O Hf O O O O O Hf O O O Hf Hf Hf O Hf O O O Hf Hf O O O O O O O O O O Hf Hf O O O Hf O O Lu O O Lu La O Lu O O O O O O Lu O Lu La O Lu", "tags": "11011101000011110100001111110101011001101010001011111001111110011000000121112121222212212121211121221121211211122111211112222122112212222121112211111111111111111111", "positions_angstrom": [[0.556, 6.064, 11.636], [9.392, 5.893, 16.037], [5.738, 10.232, 6.171], [4.199, 3.874, 15.823], [8.328, 3.133, 15.652], [4.686, 5.515, 11.04], [6.43, 6.566, 7.4], [10.434, 6.984, 18.123], [1.25, 0.537, 7.284], [0.655, 1.933, 5.164], [3.642, 8.702, 6.609], [6.142, 5.999, 8.921], [4.731, 1.765, 12.032], [5.021, 6.687, 9.933], [10.064, 1.28, 8.953], [4.504, 1.794, 10.403], [0.728, 7.141, 7.8], [2.185, 1.728, 9.392], [9.621, 7.134, 5.254], [8.644, 1.46, 8.139], [10.139, 5.967, 7.558], [3.02, 0.403, 5.491], [3.009, 4.878, 15.353], [7.693, 0.778, 12.375], [8.206, 9.804, 11.907], [8.445, 2.008, 11.618], [8.775, 7.077, 12.368], [8.812, 1.69, 15.173], [0.461, 9.756, 5.059], [3.738, 8.821, 11.48], [0.999, 1.764, 8.321], [6.494, 5.486, 12.882], [2.16, 6.698, 7.148], [0.977, 7.328, 9.357], [6.644, 3.811, 10.762], [4.944, 6.432, 6.685], [1.363, 0.512, 5.668], [7.988, 2.623, 9.079], [7.911, 0.972, 13.993], [7.773, 0.113, 7.912], [3.547, 0.835, 9.528], [8.379, 9.39, 5.742], [5.361, 1.292, 16.18], [7.14, 9.61, 6.799], [4.124, 10.233, 6.549], [3.674, 7.267, 7.32], [4.95, 3.312, 12.587], [10.28, 2.947, 6.149], [1.04, 7.454, 10.943], [9.319, 8.703, 12.427], [10.049, 7.309, 16.544], [8.121, 3.227, 10.582], [8.616, 0.523, 16.324], [0.056, 8.493, 7.205], [9.87, 8.713, 5.752], [5.726, 4.509, 11.846], [0.828, 7.94, 15.831], [2.559, 7.698, 11.393], [3.636, 6.232, 14.654], [0.069, 8.669, 11.384], [6.108, 0.891, 12.167], [9.252, 5.818, 6.202], [8.962, 2.128, 6.687], [5.145, 7.948, 11.021], [9.585, 5.586, 12.108], [9.746, 4.379, 5.558], [3.961, 7.389, 8.915], [6.796, 8.162, 7.463], [7.65, 5.815, 6.607], [4.055, 0.388, 8.042], [0.745, 3.134, 7.464], [3.376, 9.99, 10.438], [5.172, 6.626, 22.411], [1.621, 6.87, 20.175], [5.131, 0.272, 18.036], [7.825, 6.114, 14.523], [5.171, 2.742, 23.884], [6.926, 8.337, 19.754], [3.421, 4.038, 23.514], [1.67, 0.392, 18.523], [1.672, 2.742, 23.887], [6.922, 9.289, 23.512], [10.422, 0.259, 22.126], [6.921, 2.788, 21.93], [8.665, 1.609, 20.252], [5.174, 7.994, 23.882], [5.171, 10.434, 23.936], [1.705, 1.611, 20.231], [3.419, 2.787, 21.93], [1.729, 5.492, 18.57], [3.421, 9.288, 23.512], [8.806, 8.298, 16.316], [6.919, 4.038, 23.514], [10.402, 3.037, 19.765], [3.498, 4.448, 18.41], [1.639, 4.109, 20.035], [3.421, 0.26, 22.123], [5.157, 1.647, 20.214], [8.669, 6.624, 22.412], [10.425, 8.038, 21.926], [5.194, 9.416, 19.784], [8.734, 6.919, 20.218], [10.422, 9.286, 23.513], [10.437, 1.671, 18.269], [3.422, 5.51, 22.125], [6.664, 4.337, 18.206], [8.695, 9.449, 19.974], [1.671, 6.624, 22.41], [6.947, 1.74, 18.235], [6.623, 5.253, 15.623], [1.9, 5.434, 16.463], [8.672, 7.993, 23.883], [8.671, 10.435, 23.941], [6.859, 2.972, 19.847], [1.98, 3.854, 14.58], [5.109, 6.941, 20.335], [10.422, 2.786, 21.932], [8.687, 0.449, 18.552], [10.401, 8.306, 19.803], [3.472, 2.93, 19.821], [6.772, 6.912, 18.356], [5.172, 1.375, 22.412], [3.422, 8.037, 21.928], [1.671, 5.184, 23.938], [5.171, 5.184, 23.939], [5.141, 5.64, 18.808], [1.671, 1.374, 22.414], [8.673, 2.743, 23.887], [9.44, 4.956, 13.595], [5.19, 4.199, 20.231], [8.668, 5.184, 23.94], [6.92, 5.51, 22.125], [3.472, 6.97, 18.265], [6.925, 8.039, 21.927], [1.671, 7.992, 23.881], [6.924, 0.262, 22.124], [1.672, 10.433, 23.94], [3.421, 8.338, 19.833], [10.42, 4.038, 23.516], [1.616, 9.431, 20.033], [3.282, 9.617, 18.225], [6.722, 7.822, 14.377], [8.673, 1.375, 22.415], [10.419, 5.51, 22.126], [7.064, 9.71, 18.062], [7.058, 9.445, 15.816], [9.755, 9.162, 13.87], [5.096, 9.286, 16.492], [6.254, 3.269, 16.398], [3.142, 8.265, 16.209], [0.009, 4.354, 18.042], [10.493, 9.964, 15.69], [9.078, 4.513, 10.965], [10.435, 9.681, 18.087], [4.036, 8.959, 13.046], [10.402, 1.792, 14.942], [1.923, 0.086, 16.27], [8.641, 4.088, 19.94], [8.555, 5.582, 18.488], [3.401, 1.648, 18.197], [0.066, 4.056, 15.576], [3.239, 1.718, 15.123], [3.575, 1.205, 12.949], [5.046, 7.116, 13.338]]}, "structure_after_r2SCAN": {"cell_angstrom": [10.5, 10.5, 29.0], "elements": "O O O O O O Si O O O O O Si Si O O Si O O Si O O Si Si O O O Si O Si Si O O O O O Si O O O Si O O Si Si Si O Si Si Si Si Si O O Si Si O O O O O Si O O Si O O O O O O O Hf O Hf Hf O Hf Hf Hf O Hf O O O O O O O Hf Hf O Hf Hf O O O O Hf O O O Hf O O O O Hf O O O O O Hf O O O Hf Hf Hf O Hf O O O Hf Hf O O O O O O O O O O Hf Hf O O O Hf O O Lu O O Lu La O Lu O O O O O O Lu O Lu La O Lu", "tags": "11011101000011110100001111110101011001101010001011111001111110011000000121112121222212212121211121221121211211122111211112222122112212222121112211111111111111111111", "positions_angstrom": [[0.517, 6.037, 11.612], [9.221, 5.762, 15.953], [5.738, 10.232, 6.171], [4.04, 3.764, 15.705], [8.192, 3.045, 15.503], [4.583, 5.422, 10.935], [6.43, 6.566, 7.4], [10.284, 6.862, 17.978], [1.25, 0.537, 7.284], [0.655, 1.933, 5.164], [3.642, 8.702, 6.609], [6.142, 5.999, 8.921], [4.684, 1.728, 11.978], [4.99, 6.646, 9.924], [10.06, 1.284, 8.946], [4.489, 1.813, 10.348], [0.728, 7.141, 7.8], [2.17, 1.695, 9.394], [9.621, 7.134, 5.254], [8.644, 1.46, 8.139], [10.139, 5.967, 7.558], [3.02, 0.403, 5.491], [2.85, 4.755, 15.211], [7.611, 0.706, 12.243], [8.121, 9.749, 11.726], [8.357, 1.955, 11.513], [8.686, 7.032, 12.197], [8.688, 1.597, 15.056], [0.461, 9.756, 5.059], [3.716, 8.795, 11.487], [0.999, 1.764, 8.321], [6.436, 5.476, 12.73], [2.16, 6.698, 7.148], [0.978, 7.315, 9.348], [6.592, 3.788, 10.665], [4.944, 6.432, 6.685], [1.363, 0.512, 5.668], [7.963, 2.641, 9.007], [7.829, 0.896, 13.849], [7.773, 0.113, 7.912], [3.54, 0.816, 9.525], [8.379, 9.39, 5.742], [5.22, 1.164, 16.034], [7.14, 9.61, 6.799], [4.124, 10.233, 6.549], [3.674, 7.267, 7.32], [4.956, 3.258, 12.545], [10.28, 2.947, 6.149], [1.003, 7.432, 10.936], [9.206, 8.65, 12.297], [9.871, 7.197, 16.419], [8.072, 3.211, 10.519], [8.445, 0.43, 16.19], [0.056, 8.493, 7.205], [9.87, 8.713, 5.752], [5.662, 4.463, 11.749], [0.629, 7.814, 15.661], [2.517, 7.696, 11.388], [3.48, 6.107, 14.526], [0.017, 8.647, 11.33], [6.021, 0.796, 12.072], [9.252, 5.818, 6.202], [8.962, 2.128, 6.687], [5.106, 7.875, 11.036], [9.523, 5.563, 12.023], [9.746, 4.379, 5.558], [3.961, 7.389, 8.915], [6.796, 8.162, 7.463], [7.65, 5.815, 6.607], [4.055, 0.388, 8.042], [0.745, 3.134, 7.464], [3.406, 9.962, 10.424], [4.979, 6.486, 22.237], [1.451, 6.74, 20.017], [4.938, 0.151, 17.928], [7.721, 6.076, 14.437], [4.978, 2.602, 23.71], [6.752, 8.203, 19.588], [3.228, 3.898, 23.34], [1.485, 0.252, 18.384], [1.479, 2.602, 23.713], [6.73, 9.149, 23.338], [10.229, 0.119, 21.952], [6.728, 2.648, 21.756], [8.476, 1.482, 20.093], [4.981, 7.854, 23.708], [4.978, 10.294, 23.762], [1.525, 1.482, 20.062], [3.226, 2.647, 21.755], [1.548, 5.365, 18.423], [3.229, 9.148, 23.338], [8.609, 8.159, 16.186], [6.726, 3.898, 23.34], [10.222, 2.908, 19.598], [3.303, 4.318, 18.262], [1.447, 3.986, 19.888], [3.229, 0.12, 21.948], [4.965, 1.499, 20.004], [8.476, 6.484, 22.238], [10.232, 7.899, 21.752], [5.017, 9.274, 19.63], [8.544, 6.788, 20.039], [10.229, 9.146, 23.339], [10.253, 1.533, 18.116], [3.23, 5.371, 21.951], [6.484, 4.222, 18.03], [8.516, 9.324, 19.82], [1.478, 6.484, 22.236], [6.791, 1.629, 18.07], [6.451, 5.166, 15.414], [1.739, 5.32, 16.307], [8.479, 7.853, 23.709], [8.478, 10.295, 23.767], [6.683, 2.852, 19.677], [1.836, 3.729, 14.429], [4.916, 6.802, 20.165], [10.229, 2.646, 21.758], [8.499, 0.328, 18.409], [10.215, 8.18, 19.649], [3.277, 2.803, 19.649], [6.577, 6.784, 18.191], [4.98, 1.235, 22.237], [3.23, 7.897, 21.753], [1.478, 5.044, 23.763], [4.978, 5.044, 23.765], [4.95, 5.508, 18.647], [1.478, 1.234, 22.24], [8.48, 2.604, 23.713], [9.344, 4.934, 13.502], [5.009, 4.062, 20.057], [8.475, 5.044, 23.766], [6.727, 5.37, 21.95], [3.288, 6.842, 18.099], [6.732, 7.899, 21.752], [1.478, 7.853, 23.707], [6.731, 0.122, 21.95], [1.479, 10.294, 23.765], [3.234, 8.198, 19.676], [10.228, 3.898, 23.342], [1.42, 9.302, 19.885], [3.107, 9.502, 18.104], [6.628, 7.764, 14.258], [8.48, 1.236, 22.241], [10.226, 5.37, 21.952], [6.876, 9.593, 17.922], [6.856, 9.382, 15.684], [9.561, 9.088, 13.765], [4.901, 9.159, 16.353], [6.106, 3.162, 16.226], [2.955, 8.134, 16.065], [-0.146, 4.209, 17.869], [10.328, 9.86, 15.581], [9.049, 4.476, 10.883], [10.255, 9.546, 17.918], [3.994, 8.907, 13.056], [10.284, 1.692, 14.873], [1.784, -0.083, 16.11], [8.462, 3.958, 19.76], [8.372, 5.455, 18.312], [3.195, 1.532, 18.006], [-0.074, 3.953, 15.469], [3.063, 1.592, 15.037], [3.493, 1.172, 12.841], [4.95, 7.012, 13.3]]}, "run_times": ["melt and quench of 2 cells with the learned potential PET-MAD, 64 runs (164 atoms): 2,063 to 4,478 s each on 4 vCPUs (AMD EPYC, Intel Xeon).", "r²SCAN relaxation, 128 runs (164 atoms): 134 to 1,118 s each on 16 vCPUs (AMD EPYC, Intel Xeon).", "HSE06 single point, 4 runs (164 atoms): 460 to 933 s each on 16 vCPUs (AMD EPYC, Intel Xeon)."]}